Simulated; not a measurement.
{"formula": "RbSrMgBr5", "space_group": "C2/c", "property": "refractive index and optical absorption", "method": {"name": "r²SCAN+rVV10 by independent particles, moved to HSE06's gap, without excitons, local fields, phonons or spin–orbit coupling", "program": "dft", "known_error": "In our tests on 54 crystals with direct gaps over 1.2 eV, it missed the refractive index measured below the gap by 3% on average, while Abbe numbers were about a quarter too high, and absorption near the edge was often only half the measured."}, "notes": ["The onsets rest on HSE06's gap, which is too narrow in such halides, and leave out excitons, which lower a real edge and so take back part of that error. In our tests on five, that gap lay from 1.5 eV under the measured edge of absorption to 0.3 above it.", "The remaining notes are on the crystal's structure and ground state.", "The gap of a halide in r²SCAN+rVV10 is typically 25 to 35% too narrow, by our tests."], "caution": "Some of these results are doubtful; see the notes after them.", "structure": {"cell": {"a": 9.553, "b": 13.034, "c": 10.387, "beta": 112.65}, "sites": [["Rb", "4e", 0, 0.3551, 0.25], ["Sr", "4a", 0, 0, 0], ["Mg", "4e", 0, 0.6841, 0.25], ["Br", "4e", 0, 0.1017, 0.25], ["Br", "8f", 0.1279, 0.209, 0.6287], ["Br", "8f", 0.1722, 0.4288, 0.9427]], "relaxed_in": "r²SCAN+rVV10", "starting_structure": "a calculated one from the Alexandria database"}, "values": {"refractive_index_at_long_wavelengths": 1.66, "electronic_permittivity": 2.75, "refractive_index_at_589_nm": 1.68, "refractive_index_at_589_nm_by_polarisation": {"perpendicular to the bc plane": 1.68, "along c": 1.69, "along b": 1.69}, "birefringence_at_long_wavelengths": 0.012, "birefringence_at_589_nm": 0.013, "abbe_number": 37, "onset_of_direct_absorption_at_1_per_μm_eV": 5.61, "onset_above_band_gap_eV": 0.12, "onset_of_direct_absorption_at_10_per_μm_eV": 6.48, "direct_absorption_at_589_nm_per_μm": 0, "efficiency_of_an_ideal_solar_cell_0.5_μm_thick_by_direct_absorption_percent": 0.0}, "ground_state": {"method": "r²SCAN+rVV10", "program": "dft", "energy_above_hull_meV_per_atom": 76, "magnetic_order": "none"}, "notes_on_the_results": {"notes": ["Every transition is moved up by 0.61 eV, which makes the least direct gap 5.49 eV, as in HSE06. That is also its band gap.", "The transition across r²SCAN+rVV10's least direct gap, at Γ, is allowed: its Kane energy 2|p|²/m is 1.76 eV, as a mean over polarisations. Another strong transition lies only 0.14 eV higher, and isn't counted.", "Some polarisation reaches 1 per μm at 5.51 eV, and at 5.71 eV all of them do, a spread of 0.20 eV. The first polarisation lies at 42° from a and the last along b, 90° apart.", "Up to 12 eV, the mean ε₂, smoothed by 0.1 eV, has a peak of 4.4 at 8.2 eV.", "Spin–orbit coupling, which is left out, narrows the least direct gap by 0.12 eV, and may move the onsets by as much."]}, "run_times": {"this_property": ["HSE06 single point with band energies (16 atoms, 12 k-points, bands at 4 k-points): 19 s on 16 vCPUs (Intel Xeon).", "r²SCAN+rVV10 single point with independent-particle optics (16 atoms, 30 k-points, 175 bands, k·p interpolation between the k-points): 2.2 min on 4 vCPUs (Intel Xeon).", "r²SCAN+rVV10 single point with independent-particle optics (16 atoms, 30 k-points, 1 k-point for the optics, 64 empty bands): 82 s on 4 vCPUs (Intel Xeon).", "Together these used 19 vCPU-minutes."]}}